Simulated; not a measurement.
{"formula": "C30H20Cl2", "space_group": "P-1", "property": "relaxed structure and formation energy", "method": {"name": "r²SCAN+rVV10", "program": "dft", "known_error": "On molecular and organic crystals with hydrogen in our tests, none with a Hubbard U, it put 14 formation energies 0.1 eV per atom below their measured enthalpies, and made volumes 5% too small, on average. Its competing phases and elements may have used any of our builds. Put on one zero, their energies agreed within 0.13 meV per atom in nine of ten, but about one magnetic run in fifty ended in another state."}, "notes": ["The hull is built from a list of measured and predicted phases of these elements, in the same method. Most of those were relaxed by a learned potential and then loosely by DFT, which in a few left the potential's cell as it was.", "The formation energy leaves out zero-point energy, which matters with so much hydrogen.", "The cohesive energy is relative to free atoms, and not to free molecules.", "An organic compound can lie far above the hull and still keep, since its bonds change only over high barriers.", "The groups are judged by their atoms' distances, and leave out bonds to metals.", "A label such as C1 counts that element's sites, in the structure's order.", "The formation energy is relative to graphite, H₂ molecules and Cl₂ molecules.", "Our list of phases has no other structure of this formula, so none was compared."], "caution": "Some of these results are doubtful; see the notes after them.", "structure": {"cell": {"a": 6.736, "b": 9.436, "c": 9.454, "alpha": 66.69, "beta": 72.81, "gamma": 79.1}, "sites": [["C", "2i", 0.0174, 0.0395, 0.3097], ["C", "2i", 0.0774, 0.7848, 0.085], ["C", "2i", 0.1097, 0.3051, 0.1867], ["C", "2i", 0.1004, 0.5898, 0.3435], ["C", "2i", 0.0973, 0.6434, 0.7683], ["C", "2i", 0.1193, 0.3788, 0.5947], ["C", "2i", 0.1388, 0.1874, 0.8559], ["C", "2i", 0.1652, 0.1469, 0.2274], ["C", "2i", 0.1887, 0.9069, 0.6459], ["C", "2i", 0.1925, 0.6766, 0.1821], ["C", "2i", 0.2184, 0.4681, 0.437], ["C", "2i", 0.2331, 0.2658, 0.7009], ["C", "2i", 0.2507, 0.7487, 0.6815], ["C", "2i", 0.4395, 0.437, 0.3682], ["C", "2i", 0.4692, 0.7048, 0.6235], ["H", "2i", 0.063, 0.9168, 0.3394], ["H", "2i", 0.1501, 0.8462, 0.9615], ["H", "2i", 0.1385, 0.5198, 0.801], ["H", "2i", 0.2278, 0.3869, 0.1213], ["H", "2i", 0.231, 0.1055, 0.9346], ["H", "2i", 0.3056, 0.9896, 0.5808], ["H", "2i", 0.3569, 0.653, 0.1335], ["H", "2i", 0.3995, 0.2447, 0.6588], ["H", "2i", 0.4323, 0.1993, 0.4346], ["H", "2i", 0.4677, 0.4639, 0.6956], ["Cl", "2i", 0.425, 0.0814, 0.1733]], "relaxed_in": "r²SCAN+rVV10", "before_relaxation": {"source": "a measured one from the Crystallography Open Database", "space_group": "P-1", "cell": {"a": 6.926, "b": 9.719, "c": 9.951, "alpha": 64.11, "beta": 71.29, "gamma": 76.17}, "sites": [["C", "2i", 0.0154, 0.0389, 0.306], ["C", "2i", 0.082, 0.7726, 0.0897], ["C", "2i", 0.0981, 0.2978, 0.1979], ["C", "2i", 0.0999, 0.5816, 0.3463], ["C", "2i", 0.1078, 0.6532, 0.7558], ["C", "2i", 0.1158, 0.3817, 0.5975], ["C", "2i", 0.131, 0.1955, 0.8553], ["C", "2i", 0.1564, 0.1428, 0.2304], ["C", "2i", 0.19, 0.9086, 0.6494], ["C", "2i", 0.1933, 0.6644, 0.1865], ["C", "2i", 0.213, 0.4623, 0.4432], ["C", "2i", 0.2262, 0.2678, 0.7049], ["C", "2i", 0.2552, 0.7537, 0.6783], ["C", "2i", 0.4363, 0.4271, 0.3795], ["C", "2i", 0.4744, 0.7076, 0.6221], ["H", "2i", 0.0566, 0.9347, 0.3272], ["H", "2i", 0.146, 0.8258, 0.9871], ["H", "2i", 0.1482, 0.5488, 0.7777], ["H", "2i", 0.1947, 0.3677, 0.1462], ["H", "2i", 0.2076, 0.1238, 0.9232], ["H", "2i", 0.2863, 0.9787, 0.599], ["H", "2i", 0.3335, 0.6432, 0.1487], ["H", "2i", 0.3664, 0.2426, 0.671], ["H", "2i", 0.4393, 0.2164, 0.4173], ["H", "2i", 0.4817, 0.4938, 0.662], ["Cl", "2i", 0.4145, 0.0796, 0.1735]]}}, "values": {"formation_energy_eV_per_atom": 0.02, "energy_above_hull_meV_per_atom": 180, "cohesive_energy_eV_per_atom": 5.38, "band_gap_eV": 1.71, "gap_is_direct": false, "least_direct_gap_eV": 1.79, "density_g_per_cm3": 1.43, "volume_Å3_per_atom": 10.1, "magnetic_order": "none", "covalent_groups_of_non_metals_per_formula_unit": {"C30H20Cl2": 1}, "dimensions_of_bonding": 0, "is_polar": false, "nearest_neighbours_Å": {"C–H": 1.08, "C–C": 1.34, "C–Cl": 1.74}, "neighbours": {"C1, C2, C3, C5, C7, C9, C10, C12, C14 and C15": "1 H at 1.08 to 1.09 Å and 2 C at 1.34 to 1.46 Å (C–C–C 118 to 128°)", "C4, C6, C11 and C13": "3 C at 1.40 to 1.46 Å", "C8": "2 C at 1.39 Å (122° apart) and 1 Cl at 1.74 Å", "H1, H2, H3, H4, H5, H6, H7, H8, H9 and H10": "1 C at 1.08 to 1.09 Å", "Cl": "1 C at 1.74 Å"}, "lowest_mixture_of_other_formulas": [{"formula": "C", "share_of_atoms": 0.49}, {"formula": "CH4", "space_group": "I-43m", "share_of_atoms": 0.433, "formation_energy_eV_per_atom": -0.258, "structure_is_from": "the Materials Project"}, {"formula": "HCl", "space_group": "Cmc2_1", "share_of_atoms": 0.077, "formation_energy_eV_per_atom": -0.632, "structure_is_from": "the Materials Project"}], "energy_above_that_mixture_meV_per_atom": 180}, "measured": ["Measured at an unlisted temperature: a = 6.926 Å, b = 9.719 Å, c = 9.951 Å, α = 64.11°, β = 71.29° and γ = 76.17° (Wu et al., CrystEngComm, 2015; COD 7223103). The relaxed volume is 7.3% smaller. In the measured cell, the relaxed fractional coordinates put every atom but H within 0.13 Å of its measured place, and every H within 0.34 Å. A measured place of H is often rough, above all where it was found with X-rays, which hardly see H and put it too near the atom that it is bonded to."], "notes_on_the_results": {"notes": ["DFT reaches this structure both by itself and after a learned potential has taken the relaxation's first steps. No distortion of lower symmetry was looked for, except any that an order of spins or orbitals brings, so the crystal may be unstable against one.", "Its volume ends 7% smaller than in the measured structure from which it began. The calculation leaves out thermal and zero-point expansion.", "The strongest bonds, judged by their lengths, form separate C₃₀H₂₀Cl₂ groups, and the shortest contact between those is H–H at 2.08 Å. Between atoms other than H it is C–C at 3.32 Å.", "No moments survive from a start with parallel spins.", "The band gap is indirect, from the zone-boundary point k = (0.5, 0.5, 0.5) to the zone-boundary point k = (0.5, 0, 0.5). The least direct gap lies at a point near k = (0.47, −0.23, 0.36). Here k is in the reciprocal axes of the conventional cell.", "In our tests on crystals of molecules, so narrow a gap in r²SCAN+rVV10 was typically 25 to 40% narrower than HSE06's, which may itself be too narrow."]}, "run_times": {"relaxation_and_ground_state": ["The learned potential PET-MAD, first guess at the structure, which DFT may not use (52 atoms): 54 s on 4 vCPUs (AMD EPYC).", "r²SCAN+rVV10 single point, 2 runs (52 atoms, 24 k-points, spin-polarised): 14 to 15 s each on 16 vCPUs (AMD EPYC).", "r²SCAN+rVV10 relaxation, 5 runs (52 atoms): from 10 s (12 k-points, 6 steps) to 31 s (24 k-points, 14 steps) on 16 vCPUs, summing to 85 s.", "r²SCAN+rVV10 single point with band energies, 3 runs (52 atoms, 24 k-points): from 11 s (bands at 15 k-points) to 20 s (bands at 86 k-points) on 16 vCPUs, summing to 50 s.", "Together these used 47 vCPU-minutes."]}}